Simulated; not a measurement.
{"formula": "NaCu2PSe4", "space_group": "I-42m", "property": "orbital make-up of the electronic states", "method": {"name": "r²SCAN, with Löwdin's projections of the states", "program": "our DFT code", "known_error": "In our tests on 61 crystals, our DFT code and VASP agreed within 0.05 eV on a centre and 1 point on a share nine times in ten, but another choice of orbitals often changes a share by 10 to 60% of itself, and typically moves a centre by 0.1 eV, or by 0.3 for an early metal's d and 0.7 for a metal's p."}, "notes": ["Our DFT code projects the states on free atoms' orbitals, made orthogonal by Löwdin's method, and our own script averages over energy, so counts and shares are approximate.", "A shell's centre is the mean energy of the middle 80% of its filled states, over all its element's atoms, and its marks are the means around their 10% and 90% points. Its count includes its share of the bonds, so a formally empty shell has one too.", "Energies are from the valence-band top, and states are counted down to −12 eV, or −17 for P 3p and Se 4p. A shell may have gaps between its marks, so its centre is a mean and needn't be a level. Weight in a distant band can pull a mark far out, and the centre too.", "The shares of the highest filled and the lowest empty state are means over any states that are degenerate with them. Those within 0.3 eV can differ, since a flatter band nearby can outweigh that state.", "The rest of the states lies in shells that aren't named, such as most elements' outer s, or in no orbital, as between the atoms. At the lowest empty state it is so large that the named shells are a poor description. Most metals' empty p shells aren't projected on, so their neighbours' counts and shares take in part of that weight.", "These states are calculated without spin–orbit coupling, which would split Se 4p.", "The remaining notes are on the crystal's structure and ground state.", "r²SCAN puts Cu's and Ag's filled d levels too high, so such a compound's gap is typically 0.6 to 1.1 eV too narrow, and can close."], "structure": {"cell": {"a": 6.101, "c": 9.612}, "sites": [["Na", "2a", 0, 0, 0], ["Cu", "4d", 0, 0.5, 0.25], ["P", "2b", 0, 0, 0.5], ["Se", "8i", 0.2097, 0.2097, 0.3623]], "relaxed_in": "r²SCAN", "starting_structure": "a calculated one from the Alexandria database"}, "values": {"filled_shells": {"Cu 3d": {"electrons_per_atom": 9.8, "centre_eV": -1.89, "lower_mark_eV": -3.5, "upper_mark_eV": -0.8}, "P 3p": {"electrons_per_atom": 3.0, "centre_eV": null, "lower_mark_eV": null, "upper_mark_eV": -3.1}, "Se 4p": {"electrons_per_atom": 4.7, "centre_eV": -3.49, "lower_mark_eV": -6.4, "upper_mark_eV": -0.8}}, "shares_within_0.3_eV_of_the_valence_band_top_percent": {"Se 4p": 51, "Cu 3d": 43, "P 3p": 1, "the rest": 5}, "shares_within_0.3_eV_of_the_conduction_band_bottom_percent": {"Se 4p": 57, "Cu 3d": 4, "P 3p": 1, "the rest": 38}, "shares_of_the_highest_filled_state_percent": {"Se 4p": 53, "Cu 3d": 40, "P 3p": 2, "the rest": 4}, "shares_of_the_lowest_empty_state_percent": {"Se 4p": 28, "the rest": 72}}, "ground_state": {"method": "r²SCAN", "program": "our DFT code", "energy_above_hull_meV_per_atom": 27, "magnetic_order": "none"}, "notes_on_the_results": {"notes": ["Part of P 3p lies far down, among the s bands, which pull its lower mark down to −13.9 eV, and can pull its centre too, which comes out at −7.09 eV, so neither is given as a value."]}, "run_times": {"this_property": ["Our DFT code, r²SCAN single point with density of states (8 atoms, 5×5×5 k-mesh, 12×12×12 k-mesh for the density of states): 31 s on 16 vCPUs (Intel Xeon)."]}}